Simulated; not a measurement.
{"formula": "Rh3PdZn4", "space_group": "P4/mmm", "property": "plasma frequency and Fermi velocity", "method": {"name": "r²SCAN", "program": "The DFT code and BoltzTraP2 26.3.1", "known_error": "In our tests on 28 metals, its plasma frequencies missed the measured ones by 13% in the median and were mostly too high, most of all in the magnets Fe and FeSn, at 1.7 and 2.6 times the measured."}, "notes": ["BoltzTraP2 interpolated the bands from 198 irreducible k-points. The sums over the Fermi surface are at 300 K, without spin–orbit coupling. The plasma frequency is Drude's, unscreened. All electrons are taken to have one mean free path λ, which isn't calculated. Correlations that make electrons heavier are left out."], "structure": {"cell": {"a": 2.999, "c": 11.95}, "sites": [["Rh", "1a", 0, 0, 0], ["Rh", "2g", 0, 0, 0.2484], ["Pd", "1b", 0, 0, 0.5], ["Zn", "2h", 0.5, 0.5, 0.1238], ["Zn", "2h", 0.5, 0.5, 0.3695]], "relaxed_in": "r²SCAN", "starting_structure": "a calculated one from the Alexandria database"}, "values": {"plasma_frequency_eV": 5.92, "rms_fermi_velocity_1e5_m_per_s": 6.97, "resistivity_times_mean_free_path_1e-16_ohm_m2": 10.3, "lowest_plasma_frequency_eV": 4.98, "highest_plasma_frequency_eV": 6.34, "resistivity_times_mean_free_path_along_best_axis_1e-16_ohm_m2": 8.79, "resistivity_times_mean_free_path_along_worst_axis_1e-16_ohm_m2": 15.9}, "ground_state": {"method": "r²SCAN", "program": "dft", "energy_above_hull_meV_per_atom": 1, "magnetic_order": "none"}, "notes_on_the_results": {"notes": ["The plasma frequency is 6.34 eV in the ab plane and 4.98 along c, with a root mean square of 5.92. On their own k-mesh, these sums have 0.37 states per eV and atom at the Fermi level.", "The resistivity times λ is 8.79 × 10⁻¹⁶ Ω m² in the ab plane and 15.9 along c, with a harmonic mean of 10.3."]}, "run_times": {"this_property": ["r²SCAN single point with band energies, 2 runs (8 atoms, 392 k-points): 16 s (bands at 84 k-points) and 23 s (bands at 198 k-points) on 4 vCPUs (AMD EPYC).", "r²SCAN single point with band energies (8 atoms, 392 k-points, bands at 320 k-points): 8 s on 16 vCPUs (AMD EPYC).", "BoltzTraP2, band interpolation and Boltzmann transport, 2 runs (8 atoms, 10 bands): 11 s (198 irreducible k-points) and 13 s (84 irreducible k-points) on 4 vCPUs (AMD EPYC).", "Together these used 6.3 vCPU-minutes."]}}